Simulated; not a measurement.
{"conductor": "NiSi2 (fluorite)", "space_group": "Fm-3m (225)", "shape": "a free-standing wire along [100]", "atoms_in_the_bare_cut's_repeat": "Ni2Si4", "nominal_diameter_nm_at_r²SCAN's_lattice": 0.43, "series": ["The wires of NiSi2 (fluorite) along [100]"], "about": "The ballistic conductance counts the channels that are open along the current, with the atoms at rest. It's the most that this perfect periodic structure could pass, with ideal contacts, and isn't a resistivity: a real line conducts far less once it's longer than a mean free path, and roughness can scatter its surface's states most.", "method": "Plane-wave PAW DFT in VASP, in r²SCAN, PBEsol and RPBE, at 450 eV, with the datasets Si and Ni, about 11 Å of vacuum and no dipole correction. The structure is r²SCAN's, and in PBEsol and RPBE it's scaled evenly to that method's own bulk volume, without being relaxed again. The self-consistent run, which gives the work function, has a Gaussian smearing of 0.06 eV, and k-points that span 60 Å or more. In its fixed potential we took the bands and their slopes at 60 k-points in r²SCAN, on a mesh that is 9 times as fine near the Fermi level. Our own script then continued each level linearly across its cell of that mesh, found the chemical potential at 300 K, and averaged the number of open channels over the electrons' energies. The bulk's values are calculated likewise, along the same direction. The nominal diameter and cross-section are those of a cylinder that holds the conductor's atoms at the bulk's mean volume for an atom. The excess energy is at 0 K, over as much of the bulk crystal as its atoms make. 1 fΩ m² is 10⁻¹⁵ Ω m², and one quantum is 77.5 µS.", "structure_found_by": "Of the round cuts of about this diameter through the crystal, we took the one that breaks the fewest bonds for its girth and keeps near the formula, by a count of bonds and not by DFT. It keeps r²SCAN's bulk lattice along its axis, in the shortest repeat. PBEsol relaxed all its atoms, both as cut and from a shaken start with no symmetry. The shaken one ended 0.711 eV lower, and r²SCAN then relaxed that. Longer repeats and other packings weren't searched, so it needn't be the lowest form, and a real wire might reconstruct or break up. r²SCAN's relaxation has 0.1 eV of smearing, and k-points that span 40 Å or more. With those it also tried a start with parallel moments and one with mixed signs. No moment of 0.1 μB stayed that lowers the cell by 3 meV, so the final runs start with no spin. r²SCAN was also searched again with its final run's settings, from parallel and mixed moments, and the lowest settled state is taken if it's over 3 meV lower, in that method alone and with no further relaxation.", "tests": "Our sums gave free electrons' exact conductance within 1% in one, two and three dimensions, but they can miscount at a node or a small gap, usually upwards, unless the mesh there is very fine. Several metals' bulk conductances are within about 1% of those that a second code, our DFT code, gave by another method, and CoSi's and CuAl2's within 3%. A finer mesh moved most tested bulks' by at most about 1%. In six wires, of Cu, Ru, Mo, NiAl, CoSi and NbAs, a cutoff of 600 eV, 5 Å more vacuum or denser k-points in the self-consistent run moved r²SCAN's conductance by at most 1.3%, its excess energy by 0.2% and its work function by 0.09 eV (2%). Two other settings matter more. ", "lab_check": "The conductance hasn't been checked against measurements. The work functions missed our check, on 24 clean faces of ten elements, in films of 1.5 nm or more, against Derry, Kern and Worth's recommended values (as arXiv:1902.07811 quotes them). On average r²SCAN's were 0.28 eV (5.9%) off, PBEsol's 0.20 eV (4.2%) and RPBE's 0.41 eV (8.7%), mostly too low, where our mark was 5%. Their changes between faces were 38 to 43% off, against a mark of 35%, though about 89% had the right sign.", "doubts": ["Some of these results are doubtful; see the notes after them."], "results": {"r²SCAN": {"ballistic_conductance_along": {"[100]": {"in_quanta_of_2e2_over_h": 0.0708, "per_area_of_the_cross_section_per_fOhm_m2": 0.0379, "the_bulk's_per_fOhm_m2": 0.522, "over_the_bulk's": 0.0725, "quanta_with_the_chemical_potential_shifted_by_eV": {"-0.2": 1.0, "-0.1": 0.666, "+0.1": 0.837, "+0.2": 1.94}, "conductivity_over_the_bulk's_if_all_states_had_one_lifetime": 0.0221}}, "gap_eV": 0.18, "density_of_states_at_the_chemical_potential_per_eV_and_atom_of_the_conductor": 0.0529, "the_bulk's_density_of_states": 0.272, "work_function_eV": 4.34, "excess_energy_eV_per_atom": 1.377, "excess_energy_per_nominal_surface_J_m2": 1.82}, "PBEsol": {"lengths_scaled_by": 1.0016, "ballistic_conductance_along": {"[100]": {"in_quanta_of_2e2_over_h": 0.0987, "per_area_of_the_cross_section_per_fOhm_m2": 0.0526, "the_bulk's_per_fOhm_m2": 0.552, "over_the_bulk's": 0.0953, "quanta_with_the_chemical_potential_shifted_by_eV": {"-0.2": 1.02, "-0.1": 0.706, "+0.1": 0.999, "+0.2": 1.96}, "conductivity_over_the_bulk's_if_all_states_had_one_lifetime": 0.0316}}, "gap_eV": 0.16, "density_of_states_at_the_chemical_potential_per_eV_and_atom_of_the_conductor": 0.0722, "the_bulk's_density_of_states": 0.29, "work_function_eV": 4.34, "excess_energy_eV_per_atom": 1.448, "excess_energy_per_nominal_surface_J_m2": 1.91}, "RPBE": {"lengths_scaled_by": 1.0172, "ballistic_conductance_along": {"[100]": {"in_quanta_of_2e2_over_h": 0.278, "per_area_of_the_cross_section_per_fOhm_m2": 0.144, "the_bulk's_per_fOhm_m2": 0.569, "over_the_bulk's": 0.253, "quanta_with_the_chemical_potential_shifted_by_eV": {"-0.2": 1.2, "-0.1": 0.882, "+0.1": 1.35, "+0.2": 1.98}, "conductivity_over_the_bulk's_if_all_states_had_one_lifetime": 0.0972}}, "gap_eV": 0.1, "density_of_states_at_the_chemical_potential_per_eV_and_atom_of_the_conductor": 0.161, "the_bulk's_density_of_states": 0.3, "work_function_eV": 4.24, "excess_energy_eV_per_atom": 1.088, "excess_energy_per_nominal_surface_J_m2": 1.39}}, "agreement_on_the_conductance_per_area": {"[100]": {"range_across_methods_as_percent_of_their_mean": 136, "it_is": "below the bulk's in every method"}}, "inside_the_wire": {"about": "In r²SCAN.", "a_bond_joins_atoms_of_the_ideal_cut_within_A": 2.8, "percent_of_the_bulk's_bonds_lost": 50, "mean_change_in_a_bond's_length_percent": -1.2, "widest_distance_across_between_nuclei_A": 2.7, "percent_of_atoms_that_lost_a_bond": 100}, "structure_in_r²SCAN": {"repeat_A": [[5.3831, 0.0, 0.0]], "currents'_directions": {"[100]": [1.0, 0.0, 0.0]}, "atoms_A": [["Ni", -0.048, 2.417, 4.891], ["Si", 1.331, 2.267, 6.635], ["Si", 4.626, 3.158, 7.038], ["Si", 0.822, 4.503, 5.547], ["Si", 4.055, 4.232, 4.767], ["Ni", 2.703, 3.993, 6.499]]}, "notes_on_the_results": {"doubts": ["An atom moved by 0.9 Å from the ideal cut, so this has partly rebuilt itself, and may no longer have the named faces or the crystal's packing.", "In r²SCAN, PBEsol and RPBE it has a gap, so only thermal carriers conduct, and their number is very unsure, as these functionals usually underestimate gaps. The work function is then counted from within that gap."]}, "run_times": ["r²SCAN relaxation of a bulk crystal, in VASP, 2 runs (3 atoms): 15 to 37 s each on 16 vCPUs (Intel Xeon).", "r²SCAN bands of a bulk crystal, in VASP (3 atoms): 272 s on 32 vCPUs (AMD EPYC).", "PBEsol relaxation of a bulk crystal, in VASP, 2 runs (3 atoms): 10 to 131 s each on 16 vCPUs (AMD EPYC, Intel Xeon).", "PBEsol bands of a bulk crystal, in VASP (3 atoms): 109 s on 32 vCPUs (AMD EPYC).", "RPBE relaxation of a bulk crystal, in VASP, 2 runs (3 atoms): 12 to 18 s each on 16 vCPUs (AMD EPYC).", "RPBE bands of a bulk crystal, in VASP (3 atoms): 127 s on 32 vCPUs (AMD EPYC).", "PBEsol relaxation of a wire, in VASP, which ended unfinished (6 atoms): 131 s on 16 vCPUs (Intel Xeon).", "PBEsol relaxation of a wire, in VASP, 2 runs (6 atoms): 32 to 97 s each on 16 vCPUs (AMD EPYC).", "r²SCAN relaxation of a wire, in VASP (6 atoms): 106 s on 16 vCPUs (AMD EPYC).", "r²SCAN single point of a wire, in VASP, 4 runs (6 atoms): 91 to 113 s each on 16 vCPUs (AMD EPYC, Intel Xeon).", "r²SCAN bands of a wire, in VASP (6 atoms): 300 s on 16 vCPUs (AMD EPYC).", "r²SCAN single point of a bulk crystal, in VASP (3 atoms): 172 s on 16 vCPUs (Intel Xeon).", "PBEsol bands of a wire, in VASP (6 atoms): 174 s on 16 vCPUs (AMD EPYC).", "PBEsol single point of a bulk crystal, in VASP (3 atoms): 46 s on 16 vCPUs (AMD EPYC).", "RPBE bands of a wire, in VASP (6 atoms): 162 s on 16 vCPUs (AMD EPYC).", "RPBE single point of a bulk crystal, in VASP (3 atoms): 22 s on 16 vCPUs (Intel Xeon)."]}